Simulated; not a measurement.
{"formula": "NaAl(PO4)F", "space_group": "C2/c", "property": "orbital make-up of the electronic states", "method": {"name": "r²SCAN, with Löwdin's projections of the states", "program": "our DFT code", "known_error": "In our tests on 61 crystals, our DFT code and VASP agreed within 0.05 eV on a centre and 1 point on a share nine times in ten, but another choice of orbitals often changes a share by 10 to 60% of itself, and typically moves a centre by 0.1 eV, or by 0.3 for an early metal's d and 0.7 for a metal's p."}, "notes": ["Our DFT code projects the states on free atoms' orbitals, made orthogonal by Löwdin's method, and our own script averages over energy, so counts and shares are approximate.", "A shell's centre is the mean energy of the middle 80% of its filled states, over all its element's atoms, and its marks are the means around their 10% and 90% points. Its count includes its share of the bonds, so a formally empty shell has one too.", "What a shell has below the lowest energy that is counted, as in the 2s bands of N, O and F, is left out, so its count can be short.", "Energies are from the valence-band top, and states are counted down to −12 eV. A shell may have gaps between its marks, so its centre is a mean and needn't be a level. Weight in a distant band can pull a mark far out, and the centre too.", "The shares of the highest filled and the lowest empty state are means over any states that are degenerate with them. Those within 0.3 eV can differ, since a flatter band nearby can outweigh that state.", "The remaining notes are on the crystal's structure and ground state.", "The gap in r²SCAN is typically 20 to 30% too narrow, by our tests."], "caution": "Some of these results are doubtful; see the notes after them.", "structure": {"cell": {"a": 6.414, "b": 8.228, "c": 6.879, "beta": 115.46}, "sites": [["Na", "4e", 0, 0.332, 0.25], ["Al", "4a", 0, 0, 0], ["P", "4e", 0, 0.6828, 0.25], ["O", "8f", 0.0947, 0.2095, 0.6217], ["O", "8f", 0.1916, 0.43, 0.9027], ["F", "4e", 0, 0.07, 0.25]], "relaxed_in": "r²SCAN", "starting_structure": "a measured one from the Crystallography Open Database"}, "values": {"filled_shells": {"Al 3p": {"electrons_per_atom": 0.7, "centre_eV": -5.71, "lower_mark_eV": -8.0, "upper_mark_eV": -2.5}, "P 3p": {"electrons_per_atom": 1.1, "centre_eV": -5.27, "lower_mark_eV": -6.6, "upper_mark_eV": -2.8}, "O 2p": {"electrons_per_atom": 5.1, "centre_eV": -2.81, "lower_mark_eV": -6.6, "upper_mark_eV": -0.6}, "F 2p": {"electrons_per_atom": 5.7, "centre_eV": -4.91, "lower_mark_eV": -7.0, "upper_mark_eV": -2.8}}, "shares_within_0.3_eV_of_the_valence_band_top_percent": {"O 2p": 98, "the rest": 1}, "shares_within_0.3_eV_of_the_conduction_band_bottom_percent": {"O 2p": 2, "Al 3p": 1, "the rest": 96}, "shares_of_the_highest_filled_state_percent": {"O 2p": 99, "the rest": 1}, "shares_of_the_lowest_empty_state_percent": {"O 2p": 1, "the rest": 99}}, "ground_state": {"method": "r²SCAN", "program": "our DFT code", "energy_above_hull_meV_per_atom": 0, "magnetic_order": "none"}, "notes_on_the_results": {"notes": ["The rest of the states lies in shells that aren't named, such as most elements' outer s, or in no orbital, as between the atoms. At the conduction-band bottom it is so large that the named shells are a poor description. Most metals' empty p shells aren't projected on, so their neighbours' counts and shares take in part of that weight."]}, "run_times": {"this_property": ["Our DFT code, r²SCAN single point with density of states (16 atoms, 144 k-points, 1,296-point k-mesh for the density of states): 51 s on 16 vCPUs (Intel Xeon)."]}}